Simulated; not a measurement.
{"formula": "Cs3TiCl6", "space_group": "C2/c", "property": "a calculation that gave no result", "of": {"calculation": "a slab", "settings": {"faces": 3, "most_electrons": 3000, "hybrid_electrons": 1650, "states": true, "thickness": 12, "hybrid": true}, "face": "(1 1 0)", "cut": "2 of 2"}, "method": {"name": "a slab, for the crystal as relaxed in r²SCAN+U+rVV10 (U = 1.4 eV on Ti)", "program": "dft"}, "notes": ["The remaining notes are on the crystal's structure and ground state.", "In our tests on five chlorides and bromides, the gap in r²SCAN with a U was up to 1.5 eV too narrow.", "r²SCAN+U+rVV10 can choose the wrong magnetic order, or give one to a crystal that really has none.", "A U can give moments to a compound with one d electron that really has none, as it does the metal SrVO₃, and VO₂, whose ions really pair."], "caution": "Some of these results are doubtful; see the notes after them.", "structure": {"cell": {"a": 26.255, "b": 7.906, "c": 12.581, "beta": 100.24}, "sites": [["Cs", "8f", 0.0519, 0.2544, 0.931], ["Cs", "8f", 0.1531, 0.3158, 0.6452], ["Cs", "8f", 0.162, 0.19, 0.298], ["Ti", "4c", 0.25, 0.25, 0], ["Ti", "4e", 0, 0.2212, 0.25], ["Cl", "8f", 0.053, 0.4458, 0.1868], ["Cl", "8f", 0.053, 0.0052, 0.6865], ["Cl", "8f", 0.0548, 0.2239, 0.4247], ["Cl", "8f", 0.1772, 0.4347, 0.9225], ["Cl", "8f", 0.185, 0.0502, 0.0358], ["Cl", "8f", 0.2497, 0.1188, 0.8226]], "relaxed_in": "r²SCAN+U+rVV10 (U = 1.4 eV on Ti)", "starting_structure": "a calculated one from the Materials Cloud three-dimensional crystals database, as copied in the data set Massive Atomic Diversity"}, "ground_state": {"method": "r²SCAN+U+rVV10", "program": "dft", "energy_above_hull_meV_per_atom": 0, "magnetic_order": "ferromagnetic", "kind_of_order_is_decided_in_this_method": false}, "notes_on_the_results": {"notes": ["Those differ slightly, which adds to the error of any difference between the runs, and can by itself fail a check.", "The slab of (1 1 0) gave no values. A run needed more time or memory than it was given.", "The remaining notes are on the crystal's structure and ground state.", "The magnetic order is undecided, since the lowest states are too close to rank with confidence. The spins lie 7.2 Å or more apart and hardly couple, so they would be paramagnetic at all but the lowest temperatures."]}, "run_times": {"this_calculation": ["The learned potential PET-OMat, first guess at the structure, which DFT may not use (40 atoms): 9 s on 4 vCPUs (Intel Xeon).", "The learned potential PET-OMat, screening and relaxations of candidate slabs, 4 runs: from 95 s (at most 96 atoms, 1 face) to 6.6 min (at most 96 atoms, 13 faces) on 16 vCPUs, summing to 14 min.", "r²SCAN+U+rVV10 relaxation in a fixed cell, 2 runs (4 k-points, spin-polarised, cell with vacuum): 5.3 min (120 atoms, 5 steps) and 8.6 min (80 atoms, 9 steps) on 32 vCPUs.", "r²SCAN+U+rVV10 relaxation in a fixed cell, 6 runs (spin-polarised): from 78 s (40 atoms, 12 k-points, 5 steps) to 14 min (40 atoms, 6 k-points, cell with vacuum, 7 steps) on 16 vCPUs, summing to 32 min.", "r²SCAN+U+rVV10 single point, 12 runs (spin-polarised): from 24 s (40 atoms, 16 k-points) to 6.5 min (80 atoms, 6 k-points, cell with vacuum) on 16 vCPUs, summing to 21 min.", "r²SCAN+U+rVV10 single point with band energies, 3 runs (spin-polarised): from 17 s (40 atoms, 6 k-points, bands at 1 k-point) to 13 min (120 atoms, 4 k-points, bands at 14 k-points, cell with vacuum) on 16 vCPUs, summing to 26 min.", "HSE06 single point with band energies (40 atoms, 6 k-points, bands at 1 k-point, spin-polarised): 75 s on 32 vCPUs (AMD EPYC).", "HSE06 single point, with its SCF unconverged, 2 runs (80 atoms, 1 k-point, spin-polarised, cell with vacuum): 3.7 to 5.4 h each on 16 vCPUs (AMD EPYC).", "r²SCAN+U+rVV10 single point, with its SCF unconverged, 4 runs (spin-polarised, cell with vacuum): from 23 min (80 atoms, 6 k-points) to 58 min (120 atoms, 4 k-points) on 32 vCPUs, summing to 3.0 h.", "r²SCAN+U+rVV10 single point, unfinished (80 atoms, 6 k-points, spin-polarised, cell with vacuum): 5.0 h on 32 vCPUs (AMD EPYC).", "HSE06 single point, unfinished (40 atoms, 6 k-points, spin-polarised, cell with vacuum): 20 h on 16 vCPUs (AMD EPYC).", "r²SCAN+U+rVV10 single point, out of memory, 3 runs (120 atoms, spin-polarised, cell with vacuum): from 12 s (4 k-points) to 59 s (20 k-points) on 32 vCPUs, summing to 90 s.", "r²SCAN+U+rVV10 single point (120 atoms, 4 k-points, spin-polarised, cell with vacuum): 97 min on 32 vCPUs (Intel Xeon).", "Together these used 809 vCPU-hours."]}}